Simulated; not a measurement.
{"formula": "ScSe", "space_group": "P6_3/mmc", "property": "optical response and colour of a metal", "method": {"name": "r²SCAN", "program": "dft", "known_error": "In our tests on 21 metals, its reflectance near 633 nm missed the measured one by 4 percentage points in the median, but by 19 to 28 in copper, TiN and AuAl₂, and in an earlier test by 38 in VN."}, "notes": ["The spectrum is that of independent particles, without local fields or spin–orbit coupling. The free electrons' damping isn't calculated, but taken as 0.1 eV. The transitions between bands are smeared by 0.1 eV, and their lifetimes, which would smooth peaks and dips, are left out.", "A reflectance is a flat surface's at normal incidence, and the colour is that of its mirror reflection in daylight. They and ε are means over polarisations. The film is free-standing and has that mean ε, and the sunlight is AM1.5G. The sphere is far smaller than the wavelength, and a value for a range is a mean over photon energy. The dip is the lowest clear local minimum from 390 to 750 nm, and its place is only rough.", "These are the figures of the magnetic order that is given, and can change much with that order. The plasma energy and colour can be far off if the moments are false.", "The lowest plasmon is taken as the first energy at which ε₁ rises through zero with an ε₂ under 2, or under 5 if that zero is sharp. The strongest peak of energy loss can lie far higher."], "caution": "The crystal's structure or ground state is in some doubt; see the notes after the results.", "structure": {"cell": {"a": 3.718, "c": 6.914}, "sites": [["Sc", "2c", "1/3", "2/3", 0.25], ["Se", "2a", 0, 0, 0]], "relaxed_in": "r²SCAN", "starting_structure": "a calculated one from the Alexandria database"}, "values": {"unscreened_plasma_energy_of_free_electrons_eV": 1.84, "least_unscreened_plasma_energy_over_polarisations_eV": 1.64, "polarisation_of_plasmon_and_onset": "along c", "lowest_plasmon_eV": 1.82, "interband_onset_eV": 0.32, "width_of_clear_window_above_plasmon_eV": 0.0, "reflectance_percent": {"450 nm": 23, "550 nm": 39, "633 nm": 37, "650 nm": 37}, "permittivity_at_633_nm": {"ε1": 1.5, "ε2": 12}, "dip_in_reflectance": {"wavelength_nm": 400, "reflectance_percent": 20}, "interband_ε2": {"0.5 eV": 13, "0.75 eV": 25, "1 eV": 28, "1.25 eV": 14, "1.5 eV": 12, "2 eV": 11, "3 eV": 4.2, "5 eV": 10}, "colour_CIELAB": {"L*": 68, "a*": -8, "b*": 17, "C*": 19}, "sunlight_absorbed_by_an_opaque_piece_percent": 57, "daylight_through_a_10_nm_film_percent": 47, "width_of_hyperbolic_range_eV": 0.0, "absorption_of_a_small_sphere_in_water_um2_per_um3": {"400 to 700 nm": 20, "700 to 1350 nm": 9.5}, "mean_interband_ε2_from_800_to_2500_nm": 20}, "ground_state": {"method": "r²SCAN", "program": "dft", "energy_above_hull_meV_per_atom": 103, "magnetic_order": "antiferromagnetic"}, "notes_on_the_results": {"notes": ["The free electrons' plasma energy is 1.84 eV (1.6 across c and 2.2 along c). The plasmon is given for light polarised along c, where the crystal conducts best. That polarisation's ε₁ first rises through zero at 0.34 eV, but with an ε₂ of 13 that is too damped to count as a plasmon. The lowest zero that is sharp, or has little loss, is the plasmon at 1.82 eV. By axis, the lowest plasmons are: none under 8 eV (a zero at 0.28 eV is too damped) across c and 1.82 eV (a zero at 0.34 eV is too damped) along c.", "Up to 8 eV, the mean ε₂ of the transitions between bands has local peaks of 43 at 0.9 eV and 11 at 4.9 eV. For light polarised along c, the ε₂ of the transitions between bands first reaches 1 at 0.32 eV. It is over 1 at the plasmon, so no clear window, in which it would stay under 1, opens there.", "At 633 nm, by axis, ε is 1.2 + 17i across c and 2.0 + 2.3i along c. Depending on the polarisation, it reflects 49% across c and 12% along c, a contrast of 37 points.", "Between 0.5 and 5 eV, a small sphere of it in water absorbs with its most prominent peak at 2.62 eV, where its cross-section for each volume is 32 μm² per μm³ and ε is −0.70 + 4.7i for the polarisation that absorbs most. The sphere's plasmon needs ε₁ near −3.5 and a small ε₂.", "From 0.89 eV to 1.81 eV, ε₁ is negative for one polarisation and positive for another, and that is the widest of several such stretches. But to count as hyperbolic it has to be larger in size than ε₂ in both, and no such range is 0.05 eV wide. Within that stretch it comes nearest at 1.24 eV, where ε is 9.9 + 16i across c and −16 + 12i along c.", "The remaining notes are on the crystal's structure and ground state.", "The crystal lies 103 meV per atom above another structure of this formula, one built by analogy with a form of ScTe, in space group P6_3/mmc too but with its atoms arranged differently.", "Another structure of this formula, a measured one (COD 1537916) in space group Fm-3m, lies 70 meV per atom below the crystal.", "Only some starts reach its moments, and DFT often gives such a metal moments that the real one lacks, so this one's may not be real."]}, "run_times": {"this_property": ["r²SCAN single point with independent-particle optics (4 atoms, 3,240 k-points, 63 bands, k·p interpolation between the k-points, spin-polarised): 81 s on 4 vCPUs (AMD EPYC)."]}}